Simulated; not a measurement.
{"formula": "Zr10Ga6N", "space_group": "P-31m", "property": "phonon-limited electrical resistivity", "method": {"name": "Harmonic phonons and their coupling to the electrons by linear response in r²SCAN, without spin–orbit coupling, and then the Boltzmann equation, whose result our own script scales to the converged plasma energy", "program": "dft", "known_error": "In our tests it gave 0.35 to 1.6 times the measured resistivities of 37 compounds, and typically 0.85 times."}, "notes": ["The mesh of phonons stands for a supercell 11 Å wide. The electrons' smearing of 0.4 eV, with which the phonons were calculated, can hide a weak charge-density wave. For the sums over the Fermi surface, the phonons and their coupling were interpolated onto a much denser mesh.", "The resistivity that is given without an axis is the inverse of the conductivity's mean over directions, the mean free path is a mean too, and the plasma energy a root mean square.", "Spin fluctuations are left out, and if they are strong here they would add to the resistivity.", "In our tests on 20 superconductors, λ in r²SCAN was typically 1.5 times the value inferred from experiment."], "caution": "Some of these results are doubtful; see the notes after them.", "structure": {"cell": {"a": 8.08, "c": 5.714}, "sites": [["Zr", "2c", "1/3", "2/3", 0], ["Zr", "2d", "1/3", "2/3", 0.5], ["Zr", "6k", 0.2333, 0, 0.2387], ["Ga", "6k", 0.3972, 0, 0.7453], ["N", "1a", 0, 0, 0]], "relaxed_in": "r²SCAN", "starting_structure": "a guess, made by putting other elements into another crystal's structure, and relaxing or resizing it with learned potentials"}, "values": {"resistivity_300K_microohm_cm": 170, "resistivity_by_axis_300K_microohm_cm": {"a": 270, "c": 100}, "resistivity_rise_300K_percent_per_K": 0.36, "resistivity_77K_microohm_cm": 31, "resistivity_of_8nm_wire_along_best_of_three_axes_300K_microohm_cm": 110, "current_weighted_mean_free_path_300K_nm": 1.4, "drude_lifetime_300K_fs": 4.6, "electronic_thermal_conductivity_by_wiedemann_franz_300K_W_per_m_K": 4.2, "plasma_energy_eV": 2.5, "plasma_energy_by_axis_eV": {"a": 1.9, "c": 3.3}, "root_mean_square_fermi_speed_1e6_m_per_s": 0.22, "states_of_both_spins_at_fermi_level_per_eV_per_atom": 0.9, "electron_phonon_coupling_lambda": 0.89, "transport_electron_phonon_coupling": 0.93, "phonon_energy_below_which_half_of_the_transport_coupling_lies_meV": 14, "phonon_energy_below_which_half_of_the_resistivity_at_77K_lies_meV": 10}, "ground_state": {"method": "r²SCAN", "program": "dft", "energy_above_hull_meV_per_atom": 7, "magnetic_order": "none"}, "notes_on_the_results": {"notes": ["In μΩ cm, the resistivity is 1207 times the transport coupling, λ_tr, over the square of the plasma energy in eV, times 0.96 for how fully 300 K excites the phonons, and times 0.98 for the rest: the current favours the states that scatter least, and the bands change within kT of the Fermi level. The rise with temperature and the value at 77 K are by Ziman's formula, which at 77 K lay 10 to 80% above the full Boltzmann equation in our tests.", "The mean free path is so short that a real crystal's resistivity would begin to saturate, below the value given. The wire is a square one along c, the best of three directions at right angles, whose walls scatter every electron diffusely. Wires in other directions may differ: in our two tests on cubic metals, they gave up to 7% more in NiAl, and about twice as much in ReO₃.", "The mean free path isn't scaled to the converged plasma energy, and its convergence with the mesh for the Fermi surface wasn't checked. With an eighth of the points on the mesh for the Fermi surface, the resistivity comes out 3% lower, and changes by up to 3% along single directions, and the wire's differs by 3%. The full mesh's density of states is within 3% of the converged one. The phonons' own mesh wasn't refined."]}, "run_times": {"this_property": ["r²SCAN single point (17 atoms, 36 k-points): 6 s on 4 vCPUs (AMD EPYC).", "r²SCAN single point (17 atoms, 324 k-points): 12 s on 16 vCPUs (Intel Xeon).", "r²SCAN relaxation (17 atoms, 175 k-points, 2 steps): 14 s on 16 vCPUs (Intel Xeon).", "r²SCAN DFPT electron–phonon coupling with its ground state, Boltzmann resistivity and Eliashberg equations (17 atoms, 6×6×6 k-mesh, 2×2×2 q-mesh, 14×14×14 fine k- and q-mesh): 36 min on 60 vCPUs (Intel Xeon).", "Together these used 36 vCPU-hours."]}}